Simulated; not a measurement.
{"formula": "Li3N", "space_group": "P6/mmm", "property": "the gap and the moments in a hybrid functional", "method": {"name": "a hybrid functional, starting from the crystal as relaxed in r²SCAN", "program": "dft", "settings": {"hybrid": "r2SCAN0"}, "run_in": "r²SCAN0", "as_run": ["The DFT code calculated the crystal as relaxed in r²SCAN, with no atom moved, in r²SCAN0, which has 25% exact exchange at every range, with the rest of exchange and correlation from r²SCAN."], "in_general": "Bands and any moments are made self-consistent in the hybrid from the ground state's magnetic order, with atoms held and without spin–orbit coupling. The less a crystal screens, the more exact exchange it needs. In our tests against 125 nonmagnetic solids' measured gaps, HSE06 was mostly nearer where PBE0 gave under 5 eV, which averaged 0.5 too wide. PBE0 was nearer above. Beyond 6.5 eV both fell short. The DFT code gives the levels and the moments, and our own scripts find the band edges among them."}, "notes": ["The DFT code calculated the crystal as relaxed in r²SCAN, with no atom moved, in r²SCAN0, which has 25% exact exchange at every range, with the rest of exchange and correlation from r²SCAN."], "values": {"band_gap_by_r²SCAN0_in_eV": 2.94}, "structure": {"cell": {"a": 3.61, "c": 3.856}, "sites": [["Li", "1a", 0, 0, 0], ["Li", "2d", "1/3", "2/3", 0.5], ["N", "1b", 0, 0, 0.5]], "relaxed_in": "r²SCAN", "starting_structure": "a measured one from the Crystallography Open Database"}, "notes_on_the_results": {"notes": ["Band gap (r²SCAN0): 2.94 eV, indirect, from A to Γ. The least direct gap is 3.16 eV, at Γ. r²SCAN's own gap is 1.48 eV, and its least direct gap is 1.69 eV."]}, "run_times": {"this_calculation": ["r²SCAN0 single point with band energies (4 atoms, 448 k-points, bands at 4 k-points): 26 s on 16 vCPUs (AMD EPYC)."]}}